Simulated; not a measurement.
{"formula": "Hg2Ge2AsP3", "space_group": "C2", "property": "a calculation that gave no result", "of": {"calculation": "a search for hops in a learned potential", "settings": {"ion": "Hg", "by": "vacancy"}}, "method": {"name": "a search for hops in a learned potential, for the crystal as relaxed in r²SCAN", "program": "UPET 0.3.1, and the DFT code"}, "notes": ["The remaining notes are on the crystal's structure and ground state.", "The ground state's two gaps alone don't show whether spin–orbit coupling has inverted the bands."], "caution": "The crystal's structure or ground state is in some doubt; see the notes after the results.", "structure": {"cell": {"a": 12.421, "b": 5.773, "c": 5.803, "beta": 117.37}, "sites": [["Hg", "4c", 0.1303, 0, 0.8684], ["Ge", "4c", 0.1263, 0.4854, 0.38], ["As", "2a", 0, 0.7164, 0], ["P", "2b", 0, 0.2701, 0.5], ["P", "4c", 0.2494, 0.2365, 0.282]], "relaxed_in": "r²SCAN", "starting_structure": "a calculated one from the Open Quantum Materials Database"}, "ground_state": {"method": "r²SCAN", "program": "dft", "energy_above_hull_meV_per_atom": 22, "magnetic_order": "none"}, "notes_on_the_results": {"notes": ["No barrier is given for Hg by vacancies, since the lowest path that was found between Hg's own sites needs a hop of 3.92 Å, while P's lie 2.54 Å from them, so that a cycle of jumps through those, which isn't tried, may be lower. So DFT had no sound path to calculate. The search ran in the learned potential PET-MAD, in a supercell of 48 atoms that repeats every 10.7 Å, with the crystal's lattice held. The vacancy and its saddles were then relaxed again in a cell of 288 atoms (20.5 Å), whose energies are given. The potential has no notion of charge. Energies are counted from the vacancy's lowest form. The lowest hops are one of 3.92 Å along ⟨121⟩, with its saddle at 0.97 eV; one of 4.00 Å in the ac plane, at 1.03 eV; one of 4.17 Å along [1 0 −1], at 1.21 eV. Of 5 candidate hops, 3 were followed to a saddle. As the potential relaxes them, without DFT, the hops that it followed to a saddle cross the crystal along b at 0.97 eV, which fails a check and may be far off. That figure doesn't count as a value. Every barrier, place, length and energy here, but the perfect crystal's, comes from structures that the learned potential relaxed and DFT didn't. Within one search, any second potential only recalculates the energies, with no atom moved, and its figures aren't given here.", "The remaining notes are on the crystal's structure and ground state.", "In r²SCAN, a gap as narrow as this crystal's is often half the real one, or less."]}, "run_times": {"this_calculation": ["The learned potential PET-MAD, relaxations and nudged elastic bands for a vacancy's hops, then single points of the smaller cell in PET-OMat (47 atoms, at least 3 paths, minima and saddles relaxed again with 287 atoms): 5.0 min on 16 vCPUs (AMD EPYC)."]}}